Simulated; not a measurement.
{"formula": "Y2MnC4", "space_group": "P-1", "property": "relaxed structure and formation energy", "method": {"name": "r²SCAN", "program": "dft", "known_error": "On magnetic metals in our tests, it missed measured formation enthalpies by 0.08 eV per atom and volumes by 2% on average. Its competing phases and elements may have used any of our builds. Put on one zero, their energies agreed within 0.13 meV per atom in nine of ten, but about one magnetic run in fifty ended in another state."}, "notes": ["A learned potential took the relaxation's first steps, and DFT finished it. No distortion of lower symmetry was looked for, except any that an order of spins or orbitals brings, so the crystal may be unstable against one.", "The hull is built from a list of measured and predicted phases of these elements, in the same method. Most of those were relaxed by a learned potential and then loosely by DFT, which in a few left the potential's cell as it was.", "In our tests the cohesive energies of 22 transition metals missed by 0.4 eV per atom on average, and a compound carries its elements' errors in proportion.", "The states at the Fermi level are averaged over about 0.1 eV.", "A label such as Y1 counts that element's sites, in the structure's order.", "The formation energy is relative to hcp Y (ferromagnetic in r²SCAN, unlike the real metal; the moments lower that metal by about 40 meV per Y atom), antiferromagnetic δ-Mn (lower in r²SCAN than its usual form) and graphite.", "r²SCAN can give a metal moments that are too large, or that the real one lacks, and can choose the wrong order."], "values": {"formation_energy_eV_per_atom": -0.36, "energy_above_hull_meV_per_atom": 23, "cohesive_energy_eV_per_atom": 6.35, "band_gap_eV": 0.0, "states_at_fermi_level_per_eV_per_atom": 0.26, "unenhanced_sommerfeld_coefficient_mJ_per_K2_per_mol_of_atoms": 0.6, "density_g_per_cm3": 5.01, "volume_Å3_per_atom": 13.3, "magnetic_order": "antiferromagnetic", "kind_of_order_is_decided_in_this_method": true, "net_moment_μB_per_formula_unit": 0.0, "dimensions_of_bonding": 3, "is_polar": false, "nearest_neighbours_Å": {"C–C": 1.36, "Mn–C": 1.91, "Y–C": 2.37}, "neighbours": {"Y1 and Y2": "9 C at 2.37 to 3.08 Å, 2 Mn at 3.19 to 3.27 Å and 7 Y at 3.48 to 3.80 Å [2 more Mn at 3.79 to 3.84 Å]", "Mn": "4 C at 1.91 to 2.11 Å, 2 Mn at 2.55 and 2.56 Å and 4 Y (1 at 3.19, 2 at 3.24 and 1 at 3.27 Å)", "C1": "1 C at 1.36 Å, 2 Mn at 1.91 and 2.11 Å and 3 Y (1 at 2.52, 1 at 2.63 and 1 at 2.77 Å)", "C2 and C3": "1 C at 1.36 Å and 5 Y at 2.37 to 2.63 Å", "C4": "1 C at 1.36 Å, 2 Mn at 2.01 and 2.03 Å and 4 Y at 2.53 to 2.93 Å"}, "lowest_mixture_of_other_formulas": [{"formula": "YMnC2", "space_group": "Amm2", "share_of_atoms": 0.571, "formation_energy_eV_per_atom": -0.359, "structure_is_by_analogy": true}, {"formula": "Y4C7", "space_group": "P2_1/c", "share_of_atoms": 0.393, "formation_energy_eV_per_atom": -0.451, "structure_is_from": "the Materials Project"}, {"formula": "C", "share_of_atoms": 0.036}], "energy_above_that_mixture_meV_per_atom": 23}, "structure": {"cell": {"a": 5.108, "b": 6.597, "c": 6.625, "alpha": 70.46, "beta": 67.48, "gamma": 67.85}, "sites": [["Y", "2i", 0.1461, 0.2008, 0.0107], ["Y", "2i", 0.3505, 0.4894, 0.3006], ["Mn", "2i", 0.2482, 0.0041, 0.5009], ["C", "2i", 0.0532, 0.7436, 0.5945], ["C", "2i", 0.1311, 0.5298, 0.714], ["C", "2i", 0.3719, 0.781, 0.9722], ["C", "2i", 0.4129, 0.9071, 0.7598]], "relaxed_in": "r²SCAN", "before_relaxation": {"source": "a calculated one from the Materials Project", "space_group": "Ibam", "cell": {"a": 7.583, "b": 9.616, "c": 5.059}, "sites": [["Y", "8j", 0.1552, 0.354, 0], ["Mn", "4a", 0, 0, 0.25], ["C", "8j", 0.1589, 0.6288, 0], ["C", "8j", 0.1712, 0.0785, 0]]}}, "notes_on_the_results": {"notes": ["The crystal's relaxation began in space group Ibam with 14 atoms in the primitive cell, and didn't keep that symmetry.", "Through its 9 C, each Y shares faces with 4 Y, edges with 7 Y and 2 Mn, and corners with 2 Y and 4 Mn. Through its 4 C, Mn shares edges with 4 Y and 2 Mn, and corners with 8 Y.", "Another structure of this formula, one from the Materials Project in space group Ibam, lies 1 meV per atom above the crystal, which counts as a tie, and has nearly the same volume."]}, "run_times": {"relaxation_and_ground_state": ["The learned potential PET-OMat, first guess at the structure, which DFT may not use (14 atoms): 8 s on 4 vCPUs (AMD EPYC).", "r²SCAN single point, 3 runs (14 atoms): from 11 s to 17 s (both of those: 45 k-points, spin-polarised) on 4 vCPUs (AMD EPYC), summing to 42 s.", "r²SCAN single point, 26 runs (spin-polarised): from 9 s (14 atoms, 256 k-points, light settings) to 53 s (28 atoms, 280 k-points) on 16 vCPUs (AMD EPYC), summing to 9.8 min.", "r²SCAN relaxation, 8 runs (spin-polarised): from 17 s (14 atoms, 192 k-points, 7 steps) to 84 s (56 atoms, 54 k-points, 7 steps) on 16 vCPUs (AMD EPYC), summing to 5.8 min.", "r²SCAN single point with band energies (28 atoms, 280 k-points, bands at 364 k-points, spin-polarised): 2.2 min on 16 vCPUs (AMD EPYC).", "Together these used 4.8 vCPU-hours."]}}